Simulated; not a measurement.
{"formula": "Ag2BiMnS4", "space_group": "Pmn2_1", "property": "magnetic ground state among collinear orders", "method": {"name": "r²SCAN", "program": "dft", "known_error": "On metals of V to Ni other than oxides and halides in our tests, it told rightly whether a magnet has a net moment or is an antiferromagnet in 82 of 96, made strong magnets' net moments 14% too large on average, and gave moments to 13 of 22 that have no magnetic order. Its competing phases and elements may have used any of our builds. Put on one zero, their energies agreed within 0.13 meV per atom in nine of ten, but about one magnetic run in fifty ended in another state."}, "notes": ["The moments are spins alone, and a site's is that within a sphere whose radius is about 0.4 of its atom's shortest bond.", "A label such as S1 counts that element's sites, in the structure's order.", "The values with spin–orbit coupling rest on a further run, with no atom moved and the spins started along c. All the others leave it out.", "The polarisation is averaged over about 0.1 eV.", "Without a U, r²SCAN can turn an insulating sulfide or selenide with moments into a metal, as r²SCAN did GaV₄S₈ in our tests, though most such metals had no gap in HSE06 either.", "r²SCAN can give a metal moments that are too large, or that the real one lacks, and can choose the wrong order."], "caution": "Some of these results are doubtful; see the notes after them.", "values": {"magnetic_order": "ferromagnetic", "kind_of_order_is_decided_in_this_method": true, "net_moment_μB_per_formula_unit": 4.0, "magnetisation_T": 0.24, "site_moments_μB": {"Mn": 3.78, "S1": -0.04, "S2": -0.04, "S3": -0.09}, "spin_polarisation_at_fermi_level_percent": 100, "whole_band_gap_of_the_insulating_spin_eV": 1.75, "with_spin_orbit": {"sizes_of_spin_moments_μB": {"Mn": 3.77}, "net_spin_moment_μB_per_formula_unit": 3.97}, "without_it_on_the_same_k_points": {"sizes_of_spin_moments_μB": {"Mn": 3.77}, "net_spin_moment_μB_per_formula_unit": 4.0}, "list_of_orders": [{"order": "parallel spins", "energy_meV_per_magnetic_atom": 0}, {"order": "spins opposed in 1/4 of the Mn–Mn pairs at 5.90 Å, half at 6.61 Å and none at 6.87 Å", "energy_meV_per_magnetic_atom": 46}, {"order": "spins opposed in none of the Mn–Mn pairs at 5.90 Å, none at 6.61 Å and all at 6.87 Å", "energy_meV_per_magnetic_atom": 53}, {"order": "spins opposed in half of the Mn–Mn pairs at 5.90 Å, none at 6.61 Å and none at 6.87 Å", "energy_meV_per_magnetic_atom": 82}, {"order": "spins opposed in all of the Mn–Mn pairs at 5.90 Å, none at 6.61 Å and all at 6.87 Å", "energy_meV_per_magnetic_atom": 84}]}, "structure": {"cell": {"a": 8.552, "b": 6.875, "c": 6.606}, "sites": [["Ag", "4b", 0.2511, 0.1829, 0], ["Bi", "2a", 0, 0.2985, 0.4945], ["Mn", "2a", 0, 0.6719, 0.0068], ["S", "2a", 0, 0.352, 0.8878], ["S", "2a", 0, 0.6553, 0.3648], ["S", "4b", 0.2129, 0.8341, 0.88]], "relaxed_in": "r²SCAN", "starting_structure": "a calculated one from the Alexandria database"}, "ground_state": {"method": "r²SCAN", "program": "dft", "energy_above_hull_meV_per_atom": 89}, "notes_on_the_results": {"notes": ["By their coarse meshes of k-points, the list's energies can be several meV off.", "This is the lowest state found from nine collinear starts. The list's distances and energies, per Mn, are from rougher runs with fewer k-points, on the structure relaxed from parallel spins. With the two compared states relaxed and with the full k-points, the best other state (spins opposed in none of the pairs at 5.90 Å, none at 6.61 Å and all at 6.87 Å) lies 49 meV per Mn higher. The list leaves out further states, from +82 up.", "It is a half-metal, with its gap in the minority spin."]}}